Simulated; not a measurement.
{"material": "amorphous Ta₇₄Ge₂₆ oxide", "nominal_atomic_percent": {"Ge": 7.72, "O": 70.33, "Ta": 21.96}, "how_its_cells_were_made": "The learned potential PET-MAD-S 1.6 cooled 6 melts of about 100 atoms (starting temperature 4100 to 4500 K) at 91 to 98 K/ps, with its pressure corrected to DFT's, to 45% of their starting temperature, and then to 300 K in a few ps. VASP, in r²SCAN+rVV10 without spin, then relaxed each glass's atoms and volume at 0 K. Springs kept the hot anions from pairing. So fast a quench leaves more disorder than a real glass has, and the composition may really crystallise or unmix.", "cell": "Number 2 of 6. One cell's values scatter about the glass's.", "atoms_in_the_cell": {"Ge": 8, "O": 71, "Ta": 22}, "structure": {"method": "A learned potential's quench, last relaxed in r²SCAN+rVV10 by our DFT code.", "cubic_cell_side_angstrom": 11.317, "positions_angstrom": {"Ge": [[1.6, 1.36, 5.21], [8.49, 0.17, 6.37], [7.73, 8.72, 1.46], [4.77, 8.39, 6.09], [2.69, 2.68, 11.1], [11.0, 9.16, 0.91], [0.0, 6.88, 6.5], [3.92, 3.58, 5.53]], "O": [[9.06, 9.84, 6.96], [2.0, 3.28, 7.87], [2.8, 9.31, 7.96], [9.43, 3.97, 0.63], [3.06, 10.01, 10.89], [5.38, 3.37, 4.62], [7.54, 10.29, 2.21], [0.5, 2.74, 5.38], [2.59, 8.01, 3.2], [9.71, 7.14, 7.05], [9.39, 2.87, 9.44], [6.09, 3.51, 1.19], [1.16, 10.97, 4.77], [7.15, 1.2, 5.43], [1.19, 6.35, 7.67], [3.42, 9.44, 5.48], [1.32, 3.56, 10.44], [8.8, 2.3, 3.59], [3.47, 3.63, 1.0], [5.51, 10.34, 4.14], [7.26, 7.4, 2.47], [5.82, 6.03, 0.19], [2.64, 4.51, 4.84], [5.55, 10.7, 9.66], [8.61, 10.74, 4.73], [6.54, 2.78, 8.04], [6.42, 1.58, 3.02], [1.93, 0.48, 9.3], [4.69, 7.99, 9.9], [5.11, 7.75, 4.46], [2.83, 5.57, 9.31], [5.31, 0.17, 0.86], [6.76, 8.72, 11.28], [3.21, 2.0, 5.84], [7.97, 3.67, 6.15], [11.24, 5.68, 5.2], [3.04, 10.76, 2.75], [6.6, 1.72, 10.4], [10.81, 3.81, 3.03], [10.92, 5.41, 9.86], [10.91, 4.13, 7.56], [2.22, 1.21, 0.65], [7.52, 7.82, 8.58], [0.42, 9.86, 7.9], [5.85, 5.72, 8.89], [11.08, 1.38, 1.73], [0.43, 10.16, 2.12], [7.5, 0.19, 7.87], [6.28, 9.02, 6.64], [8.27, 4.77, 8.39], [1.67, 0.55, 6.89], [5.15, 5.62, 3.0], [8.21, 6.22, 10.64], [0.01, 9.99, 10.73], [6.44, 5.86, 5.99], [3.75, 2.27, 9.76], [4.54, 4.14, 7.06], [9.37, 8.62, 0.97], [7.95, 7.65, 4.99], [0.51, 7.61, 1.0], [4.8, 8.92, 1.69], [4.06, 7.18, 7.12], [4.54, 0.85, 7.65], [1.45, 5.32, 2.74], [7.56, 4.79, 3.75], [9.61, 1.46, 6.82], [1.85, 1.82, 3.45], [0.74, 8.29, 5.74], [8.33, 1.53, 1.13], [1.76, 8.03, 9.84], [3.31, 6.31, 0.84]], "Ta": [[6.38, 4.64, 7.46], [1.48, 0.48, 2.18], [4.86, 9.89, 11.18], [1.46, 9.94, 9.51], [6.5, 1.71, 0.94], [9.76, 2.62, 1.97], [1.95, 6.85, 1.91], [6.61, 7.08, 10.05], [4.04, 9.3, 3.32], [0.78, 4.31, 4.32], [6.71, 6.48, 4.07], [1.61, 9.84, 6.37], [1.17, 4.67, 8.84], [7.05, 11.25, 3.77], [2.87, 1.59, 8.09], [4.81, 5.01, 1.31], [9.27, 4.7, 10.22], [7.25, 3.02, 4.47], [3.21, 7.37, 8.84], [9.34, 3.19, 7.59], [8.13, 8.27, 6.81], [6.12, 1.02, 8.69]]}}, "density": {"method": "The volume that VASP's r²SCAN+rVV10 gave after the learned potential's quench.", "known_error": "It was 4% from the measured density (root mean square) in 45 oxide glasses and dense films.", "g_per_cm3": 6.53}, "thermal_conductivity": {"method": "Calculated by the harmonic theory of Allen and Feldman, in r²SCAN+rVV10 without spin, by our plane-wave PAW DFT code. That relaxed the cell's atoms again at its volume, to 0.003 eV/Å, and found its force constants by perturbation theory, at 500 eV and Γ. They were interpolated to 4×4×4 wavevectors, with the long-ranged forces of the Born charges. A mode's diffusivity sums its couplings to the others by the heat flux, and we gave that sum's delta function a Gaussian's standard deviation of 1.1 meV, which is four spacings of the lower half of the modes. The modes have Bose–Einstein statistics, and the structure is frozen at every temperature. Anharmonicity, the long free paths of sound waves, any electrons' heat and a film's interfaces are left out.", "known_error": "It usually reads low, and it failed its check on films. For about 55 bulk oxide glasses at room temperature, it gave a median 0.8 of the measured value, and 0.65 to 1.1 for eight in ten. About a quarter of those were measured as diffusivities, which we multiplied by our own heat capacities. For 19 oxide and nitride films the median was 0.8 too, but that range was 0.5 to 1.6, and it predicted the changes between one laboratory's films no better than assuming none. In–Zn and In–Ga–Zn oxides read 0.45 to 0.75, and no oxide of Hf or Zr could be checked. Other temperatures are nearly unchecked, and the cold values can be much lower still, as Si₃N₄'s was at 100 K.", "at_300_k_w_per_m_k": 0.595, "along_x_y_and_z_at_300_k_w_per_m_k": [0.565, 0.603, 0.617], "by_temperature_w_per_m_k": {"100 K": 0.33, "150 K": 0.431, "200 K": 0.502, "250 K": 0.555, "300 K": 0.595, "400 K": 0.65, "500 K": 0.683, "600 K": 0.704}}, "dielectric_response": {"method": "Perturbation theory in r²SCAN+rVV10 by our DFT code, on a shifted 2×2×2 mesh, with the ions' part from the harmonic modes at Γ. One soft mode can dominate that part in a cell.", "known_error": "These weren't themselves checked against measurements. In 356 oxide cells both constants were a median 2% above those of a method in VASP, whose static constant erred by about 25% against measured oxides. That one was 1.6 to 1.8 times too high for five of nine films with much La or Zr, and only 0.4 to 0.6 of the four highest measured constants, those of Nb₂O₅, SrTa₂O₆, LaLuO₃ and a bismuth borate.", "electronic_dielectric_constant": 3.82, "static_dielectric_constant": 14.6, "mean_born_charges_e": {"Ge": 4.04, "O": -2.31, "Ta": 5.99}}, "run_times": ["r²SCAN+rVV10 relaxation, perturbation theory with a field and Allen–Feldman sums in our DFT code (101 atoms): 461 s on 16 vCPUs (AMD EPYC)."]}